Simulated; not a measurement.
{"formula": "CrNbN", "space_group": "P4/nmm", "property": "surface energy and work function", "of": {"face": "(0 0 1)", "termination": "N, with Nb at 0.28 Å beneath it as cut"}, "method": {"name": "r²SCAN on a slab", "program": "dft", "known_error": "In our r²SCAN tests on four faces of Fe and Ni, work functions were 0.25 to 1.0 eV too low, and Fe's mean surface energy matched measurement; other magnets' are untested."}, "notes": ["The slab was started in the crystal's magnetic order, and no other was tried at the face.", "The surface stress is rough: in our test on one face of a metal, it went from 0.8 to 1.9 N/m with the mesh and the thickness.", "The moments are sizes, for each element's outermost atoms, however deep those lie. Each is within a sphere whose radius is about 0.4 of its atom's shortest bond, so a change in that bond at the face changes the value by that alone.", "The cut breaks 43.7 Nb–Nb (3.36 Å) and 21.8 Nb–N (2.30 Å) bonds per nm², for the two new faces together.", "The slab is bare and stoichiometric. A learned potential (PET-OMat) chose its cut and starting positions, from which r²SCAN relaxed it. A reconstruction may have been missed, and no other thickness was tried.", "The remaining notes are on the crystal's structure and ground state.", "r²SCAN can give a metal moments that are too large, or that the real one lacks, and can choose the wrong order.", "r²SCAN puts the magnetic metals Cr, Fe and Co too low in energy beside many of their compounds, so this crystal's energy above the hull may be too high."], "values": {"surface_energy_J_per_m2": 1.18, "work_function_eV": 2.67, "tensile_surface_stress_averaged_over_directions_N_per_m": 5.0, "outer_atoms_move_out_from_slab_middle_A": {"N": 0.0}, "moment_within_spheres_of_topmost_atoms_μB": {"Cr": 1.24}, "their_moment_within_spheres_in_the_crystal_μB": {"Cr": 1.33}}, "structure": {"origin_choice": 2, "cell": {"a": 3.027, "c": 7.405}, "sites": [["Cr", "2c", 0.25, 0.25, 0.0895], ["Nb", "2c", 0.25, 0.25, 0.6745], ["N", "2c", 0.25, 0.25, 0.3636]], "relaxed_in": "r²SCAN", "starting_structure": "a measured one from the Crystallography Open Database", "slab": {"atoms": 12, "thickness_A": 14.8, "surface_cell": {"a": 3.03, "b": 3.03, "gamma": 90.0}}}, "ground_state": {"method": "r²SCAN", "program": "dft", "energy_above_hull_meV_per_atom": 70, "magnetic_order": "antiferromagnetic"}, "run_times": {"this_property": ["The learned potential PET-OMat, first guess at the structure, which DFT may not use (12 atoms): 13 s on 4 vCPUs (AMD EPYC).", "The learned potential PET-OMat, screening and relaxations of candidate slabs, 3 runs (at most 96 atoms): from 29 s (1 face) to 2.1 min (13 faces) on 16 vCPUs, summing to 3.3 min.", "r²SCAN relaxation in a fixed cell, 3 runs (spin-polarised, cell with vacuum): from 22 s (12 atoms, 144 k-points, 5 steps) to 2.8 min (60 atoms, 27 k-points, 9 steps) on 16 vCPUs (AMD EPYC), summing to 4.8 min.", "r²SCAN single point, 6 runs (spin-polarised): from 15 s (12 atoms, 324 k-points, cell with vacuum) to 2.0 min (60 atoms, 52 k-points, cell with vacuum) on 16 vCPUs (AMD EPYC), summing to 6.4 min.", "Together these used 3.9 vCPU-hours.", "These runs were for 3 cuts of its faces together."]}}